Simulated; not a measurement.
{"formula": "Ru2CrAl", "space_group": "P4/mmm", "property": "electric field gradients and quadrupole couplings", "method": {"name": "r²SCAN", "program": "dft", "known_error": "In our tests on 74 crystals, none a known magnet or with a U, 83 quadrupole couplings lay typically 10% from the measured ones, but small ones can be far off, and in four salts with nearly degenerate d orbitals Fe's Mössbauer splittings were mostly 1.6 to 3 times too large."}, "notes": ["The gradients are for atoms at rest. Vzz is the tensor's principal value of largest size. A coupling is the size of eQVzz/h, for the isotope's tabulated quadrupole moment Q (Stone, IAEA, INDC(NDS)-0833, 2021).", "The gradients are those of the magnetic state, whose order, uneven filling of the orbitals or slight distortion can give a site a gradient or an asymmetry that the structure's symmetry forbids. Where it makes a site's atoms differ, the largest is given. An NQR line leaves out the hyperfine field of that order, which would split it.", "The remaining notes are on the crystal's structure and ground state.", "r²SCAN puts the magnetic metals Cr, Fe and Co too low in energy beside many of their compounds, so one that has been made can seem unstable, most of all where that element is among its competing phases.", "r²SCAN can give a metal moments that are too large, or that the real one lacks, and can choose the wrong order."], "caution": "Some of these results are doubtful; see the notes after them.", "values": {"sites": {"Ru": {"Vzz_1e21_V_per_m2": -4.18, "asymmetry": 0.52, "isotope": "101Ru", "quadrupole_coupling_size_MHz": 46.5, "highest_NQR_line_MHz": 13.3}, "Cr": {"Vzz_1e21_V_per_m2": 3.23, "asymmetry": 0.0, "isotope": "53Cr", "quadrupole_coupling_size_MHz": 11.7, "highest_NQR_line_MHz": 5.85}, "Al": {"Vzz_1e21_V_per_m2": 0.33, "asymmetry": 0.0, "Vzz_axis": "along c", "isotope": "27Al", "quadrupole_coupling_size_MHz": 1.16, "highest_NQR_line_MHz": 0.347}}}, "structure": {"cell": {"a": 4.217, "c": 2.973}, "sites": [["Ru", "2e", 0, 0.5, 0.5], ["Cr", "1a", 0, 0, 0], ["Al", "1c", 0.5, 0.5, 0]], "relaxed_in": "r²SCAN", "starting_structure": "a calculated one from the Open Quantum Materials Database"}, "ground_state": {"method": "r²SCAN", "program": "dft", "energy_above_hull_meV_per_atom": 44, "magnetic_order": "antiferromagnetic"}, "notes_on_the_results": {"notes": ["By Löwdin's projections, Al's p orbital along the axis of Vzz holds 0.71 electrons, and the two across it 0.80 each on average. These counts move charge from anions to cations, so they compare only between sites with like neighbours, and to about 0.03 electron. In our tests an imbalance of under 0.2 electron followed the gradient poorly.", "At Ru and Cr, a coarser mesh of k-points may change the gradient by up to a quarter, or by 0.04 × 10²¹ V/m² where it is small.", "The remaining notes are on the crystal's structure and ground state.", "The crystal lies 44 meV per atom above another structure of this formula, one from OQMD in space group P4/mmm too but with its atoms arranged differently."]}, "run_times": {"this_property": ["r²SCAN single point with electric field gradients, 2 runs (8 atoms, spin-polarised): 27 s (1,944 k-points) and 28 s (16×16×16 k-mesh) on 16 vCPUs (Intel Xeon).", "r²SCAN single point (8 atoms, 2,048 k-points, spin-polarised): 16 s on 16 vCPUs (AMD EPYC).", "Together these used 19 vCPU-minutes."]}}